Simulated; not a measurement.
{"formula": "Ba2ZnMoO6", "space_group": "Fm-3m", "property": "infrared spectrum", "method": {"name": "r²SCAN, from the harmonic vibrations at Γ and the Born charges", "program": "dft", "known_error": "In our tests of r²SCAN on 200 measured infrared and Raman lines of 41 crystals, half of the frequencies were within 1.6% and nine in ten within 7%, soft ones worst, but no intensity was compared with a measurement."}, "notes": ["By symmetry, the optical modes are A1g + Eg + 2T2g, seen in Raman spectra alone; 4T1u, seen in infrared spectra alone; and T1g + T2u, seen in neither.", "The lines are at their harmonic, transverse frequencies. Stability away from Γ wasn't calculated. Intensities are areas, averaged over directions and for a mole of the formula as it's written. A relative one has the largest as 100, and is null where symmetry forbids the line. Only the main shares of the kinetic energy are given. A line with no motion named may still stretch bonds.", "The remaining notes are on the crystal's structure and ground state.", "The gap in r²SCAN is typically 20 to 30% too narrow, by our tests."], "values": {"infrared_active_lines": 4, "strongest_line_cm-1": 146, "its_intensity_km_per_mol": 4736, "total_intensity_km_per_mol": 11722, "highest_polar_longitudinal_frequency_cm-1": 699, "lines": [{"frequency_cm-1": 120, "symmetry": "T2g", "relative_intensity": null, "raman_active": true, "kinetic_energy": "Ba 100%"}, {"frequency_cm-1": 132, "symmetry": "T1g", "relative_intensity": null, "raman_active": false, "kinetic_energy": "O 100%"}, {"frequency_cm-1": 138, "symmetry": "T1u", "relative_intensity": 0, "raman_active": false, "kinetic_energy": "Ba 42%, Zn 41%"}, {"frequency_cm-1": 146, "symmetry": "T1u", "relative_intensity": 100, "raman_active": false, "kinetic_energy": "O 47%, Zn 41%"}, {"frequency_cm-1": 251, "symmetry": "T2u", "relative_intensity": null, "raman_active": false, "kinetic_energy": "O 100%"}, {"frequency_cm-1": 333, "symmetry": "T1u", "relative_intensity": 73, "raman_active": false, "kinetic_energy": "Mo 59%, O 35%"}, {"frequency_cm-1": 428, "symmetry": "T2g", "relative_intensity": null, "raman_active": true, "kinetic_energy": "O 100%"}, {"frequency_cm-1": 482, "symmetry": "Eg", "relative_intensity": null, "raman_active": true, "kinetic_energy": "O 100%", "motion": "stretches Mo–O"}, {"frequency_cm-1": 557, "symmetry": "T1u", "relative_intensity": 74, "raman_active": false, "kinetic_energy": "O 94%", "motion": "stretches Mo–O"}, {"frequency_cm-1": 779, "symmetry": "A1g", "relative_intensity": null, "raman_active": true, "kinetic_energy": "O 100%", "motion": "stretches Mo–O"}]}, "structure": {"cell": {"a": 8.111}, "sites": [["Ba", "8c", 0.25, 0.25, 0.25], ["Zn", "4a", 0, 0, 0], ["Mo", "4b", 0.5, 0.5, 0.5], ["O", "24e", 0.2626, 0, 0]], "relaxed_in": "r²SCAN", "starting_structure": "a calculated one from the Materials Cloud three-dimensional crystals database, as copied in the data set Massive Atomic Diversity"}, "ground_state": {"method": "r²SCAN", "program": "dft", "energy_above_hull_meV_per_atom": 0, "magnetic_order": "none"}, "notes_on_the_results": {"notes": ["The Born charges, as means over directions and each element's atoms, are 2.81 for Ba, 3.35 for Zn, 7.21 for Mo and −2.70 for O. A flat surface's strongest phonon polariton, at which the permittivity is −1, lies at 669 cm⁻¹."]}, "run_times": {"this_property": ["r²SCAN DFPT Γ-point phonons, permittivity and Born charges with their ground state (10 atoms, 5×5×5 k-mesh, 6×6×6 k-mesh for the field's response in a reduced basis): 3.1 min on 4 vCPUs (Intel Xeon 6975P-C)."]}}